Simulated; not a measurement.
{"formula": "TlBiSe2", "space_group": "R-3m", "property": "infrared spectrum", "method": {"name": "r²SCAN+rVV10, from the harmonic vibrations at Γ and the Born charges, with the response to a field in r²SCAN", "program": "dft", "known_error": "In our tests of r²SCAN on 200 measured infrared and Raman lines of 41 crystals, half of the frequencies were within 1.6% and nine in ten within 7%, soft ones worst, but no intensity was compared with a measurement."}, "notes": ["By symmetry, the optical modes are A1g + Eg, seen in Raman spectra alone; and 2A2u + 2Eu, seen in infrared spectra alone.", "Only a few kinds of bond are examined in naming a mode's motion, so it may also stretch others.", "The lines are at their harmonic, transverse frequencies. Stability away from Γ wasn't calculated. Intensities are areas, averaged over directions and for a mole of the formula as it's written. A relative one has the largest as 100, and is null where symmetry forbids the line. Brackets give the direction of the field that is absorbed. Only the main shares of the kinetic energy are given.", "The remaining notes are on the crystal's structure and ground state.", "The ground state's two gaps alone don't show whether spin–orbit coupling has inverted the bands.", "Without spin–orbit coupling, the gap in r²SCAN+rVV10 of a compound of Pb, Bi or Po can be far wider than the real one, as it is in PbTe and Bi₂Te₃.", "With spin–orbit coupling a gap in r²SCAN+rVV10 is usually too narrow, unless the bands are inverted, so it needn't be nearer the real one than the gap without."], "caution": "Some of these results are doubtful; see the notes after them.", "structure": {"cell": {"a": 4.248, "c": 22.634}, "sites": [["Tl", "3a", 0, 0, 0], ["Bi", "3b", 0, 0, 0.5], ["Se", "6c", 0, 0, 0.2396]], "relaxed_in": "r²SCAN+rVV10", "starting_structure": "a calculated one from the Materials Project"}, "values": {"infrared_active_lines": 4, "strongest_line_cm-1": 65, "its_intensity_km_per_mol": 1545, "total_intensity_km_per_mol": 2008, "highest_polar_longitudinal_frequency_cm-1": 160, "lines": [{"frequency_cm-1": 44, "symmetry": "Eu (⊥ c)", "relative_intensity": 0, "raman_active": false, "kinetic_energy": "Tl 62%, Bi 33%"}, {"frequency_cm-1": 51, "symmetry": "A2u (∥ c)", "relative_intensity": 16, "raman_active": false, "kinetic_energy": "Tl 59%, Se 35%"}, {"frequency_cm-1": 65, "symmetry": "Eu (⊥ c)", "relative_intensity": 100, "raman_active": false, "kinetic_energy": "Se 67%, Bi 31%", "motion": "stretches Bi–Se"}, {"frequency_cm-1": 133, "symmetry": "A2u (∥ c)", "relative_intensity": 14, "raman_active": false, "kinetic_energy": "Bi 57%, Se 38%", "motion": "stretches Bi–Se"}, {"frequency_cm-1": 133, "symmetry": "Eg", "relative_intensity": null, "raman_active": true, "kinetic_energy": "Se 100%"}, {"frequency_cm-1": 150, "symmetry": "A1g", "relative_intensity": null, "raman_active": true, "kinetic_energy": "Se 100%"}]}, "ground_state": {"method": "r²SCAN+rVV10", "program": "dft", "energy_above_hull_meV_per_atom": 0, "magnetic_order": "none"}, "notes_on_the_results": {"notes": ["The Born charges, as means over directions and each element's atoms, are 2.64 for Tl, 5.89 for Bi and −4.27 for Se. A line's dipole needn't follow from the mean Born charges, since their principal values run from 1.94 to 4.05 for Tl and from 3.31 to 7.19 for Bi.", "Spin–orbit coupling may invert the bands, and these values, which leave it out, could then be far off."]}, "run_times": {"this_property": ["r²SCAN+rVV10 finite-difference Γ-point phonons with their ground state (4 atoms, 392 k-points): 59 s on 4 vCPUs (Intel Xeon 6975P-C).", "r²SCAN DFPT permittivity and Born charges with their ground state (4 atoms, 392 k-points, further k-points of its own for the field's response): 33 s on 16 vCPUs (AMD EPYC).", "Together these used 13 vCPU-minutes."]}}